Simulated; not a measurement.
{"formula": "Na14Cd2O9", "space_group": "P-3", "property": "point defect", "of": {"defect": "Cl on O's site", "site": ["O", "1a", 0, 0, 0]}, "method": {"name": "r²SCAN supercell at one k-point, searched from several starting structures in PBEsol, corrected for its size, and set against HSE06's band edges", "program": "VASP 6.6.1, with our DFT code for the band edges and the permittivity, and pydefect 0.10.1 for the correction"}, "notes": ["Charges from +1 to −1 were calculated, in a supercell of 75 atoms whose images lie 11.5 Å apart. There, at one mean-value k-point, away from Γ, VASP relaxed twelve defect structures with PBEsol, and then, with r²SCAN, the best at each charge that the defect held. A relaxation stops, often at its first step in the second functional, once it is predicted to gain under 4 meV more in the first or 8 meV in the second, and that gain is counted. One that runs out of steps may have up to 50 meV left. The size correction (after Kumagai and Oba) uses a static permittivity of 6.6 to 7.7 by axis. Of three sites it is on the one that is lowest at a charge of +1, by 0.58 and 0.81 eV in PBEsol. Its other charges were started only there, and on another site its levels may differ.", "The remaining notes are on the crystal's structure and ground state.", "The gap of an oxide of Zn, Cd, In or tetravalent Sn in r²SCAN is often half the real one."], "caution": "Some of these results are doubtful; see the notes after them.", "structure": {"cell": {"a": 6.728, "c": 9.374}, "sites": [["Na", "2c", 0, 0, 0.2539], ["Na", "6g", 0.0411, 0.3583, 0.0922], ["Na", "6g", 0.0609, 0.6867, 0.4094], ["Cd", "2d", "1/3", "2/3", 0.7403], ["O", "1a", 0, 0, 0], ["O", "2d", "1/3", "2/3", 0.9753], ["O", "6g", 0.0388, 0.6947, 0.6598]], "relaxed_in": "r²SCAN", "starting_structure": "a calculated one from the Materials Project"}, "values": {"host_band_gap_eV": 2.89, "stable_charges": [1, 0], "transition_levels": [{"charges": "+1/0", "above_valence_band_eV": 2.79, "below_conduction_band_eV": 0.09, "kind": "shallow donor"}], "formation_energy_with_fermi_level_at_valence_band_top_eV": {"+1": -1.7, "0": 1.09}, "formation_energy_with_fermi_level_in_mid_gap_eV": -0.26, "growth_for_these_energies": {"favours_the_defect": "most", "chemical_potentials_from_elements_at_0_K_eV": {"Cl": -3.59, "O": -2.85}, "in_equilibrium_with": ["solid Na₂O from the Materials Project", "solid Na₆CdO₄ from Alexandria", "solid Na₂Cd₁₁ from the Materials Project", "solid NaCl from the Materials Project"]}}, "ground_state": {"method": "r²SCAN", "program": "our DFT code", "energy_above_hull_meV_per_atom": 2, "magnetic_order": "none"}, "notes_on_the_results": {"notes": ["Aligned by the mean electrostatic potential, HSE06's valence-band top lies 0.69 eV below r²SCAN's, and its conduction-band bottom 0.19 eV above r²SCAN's, whose gap is 2.00 eV with the supercell's settings. Unless it is said below, a deep level stays put while those edges move, so its depth changes by that edge's shift.", "The level (+1/0) is shallow: no deeper state of its electron was found by a search that began in PBEsol, and a hydrogen-like model with a calculated band mass of 0.36 free-electron masses binds it by roughly 0.091 eV.", "At a charge of +1, it has 8 Na at 2.71 to 2.75 Å, where O had 8 Na at 2.38 to 2.44 Å.", "These energies put the crystal 2 meV per atom above its competing phases of other formulas, which is within the functional's error, so it is taken as level with them, which narrows the chemical potentials' range or fixes them.", "At a charge of −1 the extra electrons spread widely from each of the search's usual starting structures that settled in PBEsol, whose conduction band lies too low. So four distorted starting structures were relaxed again at a k-point where that band lies 0.67 eV higher. None gave a settled structure with those electrons localised in the gap. A DX centre isn't ruled out.", "Cl₂ and O₂ are taken as no richer than at 1000 K and 1 bar, and all else is at 0 K. With the Fermi level less than 1.70 eV above the valence-band top its energy is below zero, so it would form until it had pushed the Fermi level back. The supercell's shape and volume were held, and the strain around this Cl reaches its images, so the formation energies may be too high or too low.", "Only the nearest neighbours are listed, so longer bonds may be left out. HSE06 often makes so wide a gap too narrow, by a few tenths of an eV or, in the widest, by over 2 eV, so levels may lie further from one edge or both than is given, and one just inside the true gap may be missed. The edges' error also passes into the formation energies of charged states, and of those with a shallow or localised carrier."], "on_the_method": {"known_error": "Twenty donors' levels were 0.15 eV from measured ones on average, but the seven deeper than 0.1 eV were 0.4 off and the worst 1.4; formation energies were 0.5 eV off for Schottky and Frenkel pairs, nearly all in halides, and a like calculation of neutral oxygen vacancies was 0.8 eV off."}}, "run_times": {"this_property": ["Our DFT code, r²SCAN single point (25 atoms, 24 k-points): 13 s on 4 vCPUs (AMD EPYC).", "Our DFT code, HSE06 single point (25 atoms, 24 k-points): 55 s on 16 vCPUs (AMD EPYC).", "Our DFT code, r²SCAN single point with band energies (25 atoms, 48 k-points, bands at 4 k-points): 16 s on 4 vCPUs (AMD EPYC).", "Our DFT code, r²SCAN DFPT Γ-point phonons, permittivity and Born charges with their ground state (25 atoms, 48 k-points, further k-points of its own for the field's response): 73 s on 16 vCPUs (AMD EPYC).", "pydefect, finite-size charge corrections, 11 runs: 2 to 5 s each on 4 vCPUs (AMD EPYC), summing to 35 s.", "Its runs, timed or not, include those on the perfect crystal, and any on an element, but not those behind its hull of competing phases."]}}